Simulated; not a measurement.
{"formula": "CaLaRh2As2", "space_group": "Imm2", "property": "optical response and colour of a metal", "method": {"name": "r²SCAN", "program": "dft", "known_error": "In our tests on 21 metals, its reflectance near 633 nm missed the measured one by 4 percentage points in the median, but by 19 to 28 in copper, TiN and AuAl₂, and in an earlier test by 38 in VN."}, "notes": ["The spectrum is that of independent particles, without local fields or spin–orbit coupling. The free electrons' damping isn't calculated, but taken as 0.1 eV. The transitions between bands are smeared by 0.1 eV, and their lifetimes, which would smooth peaks and dips, are left out.", "A reflectance is a flat surface's at normal incidence, and the colour is that of its mirror reflection in daylight. They and ε are means over polarisations. The film is free-standing and has that mean ε, and the sunlight is AM1.5G. The sphere is far smaller than the wavelength, and a value for a range is a mean over photon energy. The dip is the lowest clear local minimum from 390 to 750 nm, and its place is only rough.", "r²SCAN misplaces the f levels of La, so the transitions from or to them are unreliable.", "The lowest plasmon is taken as the first energy at which ε₁ rises through zero with an ε₂ under 2, or under 5 if that zero is sharp. The strongest peak of energy loss can lie far higher. Over 8 eV ε₁ often grazes zero, so the plasmon can be many eV wide, and another zero could have counted. Its energy hasn't been tested against measurement."], "structure": {"cell": {"a": 4.193, "b": 4.238, "c": 14.498}, "sites": [["Ca", "2a", 0, 0, 0], ["La", "2b", 0, 0.5, 0.2476], ["Rh", "2a", 0, 0, 0.584], ["Rh", "2b", 0, 0.5, 0.8336], ["As", "2a", 0, 0, 0.4185], ["As", "2b", 0, 0.5, 0.6656]], "relaxed_in": "r²SCAN", "starting_structure": "a calculated one from the Open Quantum Materials Database"}, "values": {"unscreened_plasma_energy_of_free_electrons_eV": 3.14, "least_unscreened_plasma_energy_over_polarisations_eV": 2.74, "polarisation_of_plasmon_and_onset": "along a", "lowest_plasmon_eV": 13.43, "interband_onset_eV": null, "reflectance_percent": {"450 nm": 46, "550 nm": 54, "633 nm": 53, "650 nm": 52}, "permittivity_at_633_nm": {"ε1": 0.37, "ε2": 17}, "dip_in_reflectance": {"wavelength_nm": 700, "reflectance_percent": 50}, "interband_ε2": {"0.5 eV": 49, "0.75 eV": 25, "1 eV": 30, "1.25 eV": 21, "1.5 eV": 21, "2 eV": 17, "3 eV": 8.5, "5 eV": 7.4}, "colour_CIELAB": {"L*": 78, "a*": -2, "b*": 7, "C*": 8}, "sunlight_absorbed_by_an_opaque_piece_percent": 47, "daylight_through_a_10_nm_film_percent": 30, "width_of_hyperbolic_range_eV": 0.0, "absorption_of_a_small_sphere_in_water_um2_per_um3": {"400 to 700 nm": 22, "700 to 1350 nm": 6.5}, "mean_interband_ε2_from_800_to_2500_nm": 27}, "ground_state": {"method": "r²SCAN", "program": "dft", "energy_above_hull_meV_per_atom": 24, "magnetic_order": "none"}, "notes_on_the_results": {"notes": ["The free electrons' plasma energy is 3.14 eV (3.4 along a, 3.2 along b and 2.7 along c). The plasmon is given for light polarised along a, where the crystal conducts best. That polarisation's ε₁ first rises through zero at 0.82 eV, but with an ε₂ of 19 that is too damped to count as a plasmon. The lowest zero that is sharp, or has little loss, is the plasmon at 13.43 eV.", "Up to 8 eV, the mean ε₂ of the transitions between bands has a local peak of 7.5 at 5.0 eV. For light polarised along a, the ε₂ of the transitions between bands is already over 1 at 0.3 eV, the lowest energy that is looked at, so no onset is given. A clear window, in which it stays under 1 just above the plasmon, is looked for only where the plasmon lies under 5 eV.", "At 633 nm, by axis, ε is 9.2 + 18i along a, 4.8 + 15i along b and −13 + 18i along c. Depending on the polarisation, it reflects 47% along a, 44% along b and 69% along c, a contrast of 24 points by the unrounded values.", "Between 0.5 and 5 eV, a small sphere of it in water absorbs with its most prominent peak at 3.40 eV, where its cross-section for each volume is 50 μm² per μm³ and ε is −1.3 + 5.5i for the polarisation that absorbs most. The sphere's plasmon needs ε₁ near −3.5 and a small ε₂.", "From 0.68 eV to 3.25 eV, ε₁ is negative for one polarisation and positive for another, and that is the widest of several such stretches. But to count as hyperbolic it has to be larger in size than ε₂ in both, and no such range is 0.05 eV wide. Within that stretch it comes nearest at 1.89 eV, where ε is 10 + 16i along a, 5.6 + 14i along b and −13 + 20i along c."]}, "run_times": {"this_property": ["r²SCAN single point with independent-particle optics (6 atoms, 480 k-points, 240-point k-mesh for the optics, 109 bands, k·p interpolation between the k-points): 82 s on 4 vCPUs (AMD EPYC)."]}}